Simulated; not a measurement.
{"formula": "Ba2Ag2TeSeF2", "space_group": "P4mm", "property": "refractive index and optical absorption", "method": {"name": "r²SCAN by independent particles, moved to HSE06's gap, without excitons, local fields, phonons or spin–orbit coupling", "program": "dft", "known_error": "In our tests on 54 crystals with direct gaps over 1.2 eV, it missed the refractive index measured below the gap by 3% on average, while Abbe numbers were about a quarter too high, and absorption near the edge was often only half the measured."}, "notes": ["If p, d or f levels of Te form a band edge, spin–orbit coupling mixes them, which can shrink the spread between polarisations.", "The onsets share the error of HSE06's gap. In our tests on 80 compounds of Cu or Ag, HSE06 missed the measured gap by 0.35 eV on average, and was usually too narrow.", "The remaining notes are on the crystal's structure and ground state.", "r²SCAN puts Cu's and Ag's filled d levels too high, so such a compound's gap is typically 0.6 to 1.1 eV too narrow, and can close.", "With spin–orbit coupling a gap in r²SCAN is usually too narrow, so it needn't be nearer the real one than the gap without."], "caution": "Some of these results are doubtful; see the notes after them.", "values": {"refractive_index_at_long_wavelengths": 2.36, "electronic_permittivity": 5.59, "refractive_index_at_589_nm": 2.56, "refractive_index_at_589_nm_by_polarisation": {"across c": 2.6, "along c": 2.49}, "birefringence_at_long_wavelengths": 0.048, "birefringence_at_589_nm": 0.112, "abbe_number": null, "onset_of_direct_absorption_at_1_per_μm_eV": 2.29, "onset_above_band_gap_eV": 0.05, "onset_of_direct_absorption_at_10_per_μm_eV": 3.33, "direct_absorption_at_589_nm_per_μm": 0, "efficiency_of_an_ideal_solar_cell_0.5_μm_thick_by_direct_absorption_percent": 15.7}, "structure": {"cell": {"a": 4.449, "c": 9.616}, "sites": [["Ag", "2c", 0.5, 0, 0], ["Ba", "1a", 0, 0, 0.3269], ["Ba", "1b", 0.5, 0.5, 0.6307], ["Te", "1a", 0, 0, 0.8102], ["Se", "1b", 0.5, 0.5, 0.1773], ["F", "2c", 0.5, 0, 0.4818]], "relaxed_in": "r²SCAN", "starting_structure": "a calculated one from the Open Quantum Materials Database"}, "ground_state": {"method": "r²SCAN", "program": "dft", "energy_above_hull_meV_per_atom": 4, "magnetic_order": "none"}, "notes_on_the_results": {"notes": ["Every transition is moved up by 0.44 eV, which makes the least direct gap 2.23 eV, as in HSE06. That is also its band gap.", "The transition across r²SCAN's least direct gap, at Γ, is allowed: its Kane energy 2|p|²/m is 2.21 eV, as a mean over polarisations (3.3 across c and 0.00 along c). That is summed over the 2 transitions within about 0.03 eV of the lowest.", "Some polarisation reaches 1 per μm at 2.26 eV, and at 3.11 eV all of them do, a spread of 0.85 eV. By axis, it is first reached at 2.26 eV across c and 3.11 eV along c.", "Up to 9 eV, the mean ε₂, smoothed, has peaks of 7.4 at 4.5 eV, 8.2 at 5.5 eV and 5.3 at 7.5 eV.", "The mean index rises by 0.1651 from 656 to 486 nm, for an Abbe number of 9.5, which doesn't count, since the crystal absorbs at or near those wavelengths.", "Sunlight (AM1.5G) offers 10.0 mA/cm² above the band gap of 2.23 eV, of which a film 500 nm thick on a mirror, with no reflection at its front, absorbs 8.8. With only the radiative loss of a perfect absorber with that gap, a film's efficiency would be 15.7%.", "Spin–orbit coupling, which is left out, narrows the least direct gap by 0.19 eV, and may move the onsets by as much. The absorption at 589 nm could then be much stronger."]}, "run_times": {"this_property": ["HSE06 single point with band energies (8 atoms, 75 k-points, bands at 3 k-points): 25 s on 16 vCPUs (AMD EPYC).", "r²SCAN single point with independent-particle optics, 2 runs (8 atoms, 100 k-points): 16 s (1 k-point for the optics, 25 empty bands) and 3.4 min (46 empty bands) on 4 vCPUs (AMD EPYC).", "Together these used 21 vCPU-minutes."]}}